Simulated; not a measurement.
{"formula": "C28H32NiP2S2", "space_group": "P-1", "property": "refractive index and optical absorption", "method": {"name": "r²SCAN+rVV10 by independent particles, moved to HSE06's gap, without excitons, local fields, phonons or spin–orbit coupling", "program": "dft", "known_error": "In our tests on three crystals of molecules or rare-gas atoms the refractive index was 6 to 9% too high, partly because their relaxed cells are denser than the measured ones."}, "notes": ["The onsets rest on HSE06's gap, which is too narrow in such crystals, and leave out excitons, which lower a real edge and so take back much of that error, or reverse it. In our two tests, that gap lay 0.3 and 0.4 eV above the measured edge of absorption.", "The remaining notes are on the crystal's structure and ground state.", "In a crystal of molecules, the gap in r²SCAN+rVV10 was typically 35 to 45% narrower than by G₀W₀ in our tests."], "structure": {"cell": {"a": 7.936, "b": 8.811, "c": 9.91, "alpha": 89.91, "beta": 110.73, "gamma": 101.73}, "sites": [["Ni", "1a", 0, 0, 0], ["C", "2i", 0.051, 0.0847, 0.6693], ["C", "2i", 0.0606, 0.689, 0.6652], ["C", "2i", 0.1048, 0.7693, 0.7996], ["C", "2i", 0.1787, 0.7789, 0.2314], ["C", "2i", 0.1927, 0.6271, 0.2061], ["C", "2i", 0.198, 0.6713, 0.6141], ["C", "2i", 0.2181, 0.3343, 0.882], ["C", "2i", 0.2914, 0.8266, 0.8839], ["C", "2i", 0.3376, 0.8889, 0.3112], ["C", "2i", 0.3626, 0.5854, 0.2638], ["C", "2i", 0.3827, 0.7332, 0.6962], ["C", "2i", 0.4279, 0.8095, 0.8312], ["C", "2i", 0.4808, 0.3057, 0.6537], ["C", "2i", 0.4933, 0.1533, 0.6311], ["P", "2i", 0.038, 0.1574, 0.8362], ["H", "2i", 0.0397, 0.176, 0.5942], ["H", "2i", 0.0606, 0.016, 0.3793], ["H", "2i", 0.0837, 0.3561, 0.3998], ["H", "2i", 0.0723, 0.5398, 0.1428], ["H", "2i", 0.1816, 0.0494, 0.6925], ["H", "2i", 0.1608, 0.6127, 0.508], ["H", "2i", 0.1883, 0.4104, 0.7932], ["H", "2i", 0.2292, 0.3959, 0.9809], ["H", "2i", 0.3279, 0.8851, 0.9899], ["H", "2i", 0.3493, 0.3028, 0.8971], ["H", "2i", 0.329, 1.0085, 0.327], ["H", "2i", 0.3712, 0.4669, 0.2441], ["H", "2i", 0.3492, 0.3398, 0.6089], ["H", "2i", 0.3722, 0.066, 0.5693], ["H", "2i", 0.4281, 0.1423, 0.1044], ["H", "2i", 0.4897, 0.7235, 0.6547], ["S", "2i", 0.0772, 0.2087, 0.1459]], "relaxed_in": "r²SCAN+rVV10", "starting_structure": "a measured one from the Crystallography Open Database"}, "values": {"refractive_index_at_long_wavelengths": 1.85, "electronic_permittivity": 3.41, "refractive_index_at_589_nm": 1.9, "refractive_index_at_589_nm_by_polarisation": {"at 45° from b": 1.77, "at 57° from a": 1.93, "at 34° from a": 2.01}, "birefringence_at_long_wavelengths": 0.211, "birefringence_at_589_nm": 0.241, "abbe_number": 19, "onset_of_direct_absorption_at_1_per_μm_eV": 3.68, "onset_above_band_gap_eV": 0.39, "onset_of_direct_absorption_at_10_per_μm_eV": 3.74, "direct_absorption_at_589_nm_per_μm": 0, "efficiency_of_an_ideal_solar_cell_0.5_μm_thick_by_direct_absorption_percent": 0.7}, "ground_state": {"method": "r²SCAN+rVV10", "program": "dft", "energy_above_hull_meV_per_atom": 132, "magnetic_order": "none"}, "notes_on_the_results": {"notes": ["Every transition is moved up by 1.22 eV, which makes the least direct gap 3.30 eV, as in HSE06. That is also its band gap, to within 0.02 eV.", "The transition across r²SCAN+rVV10's least direct gap, at Γ, is forbidden or nearly so: its Kane energy 2|p|²/m is under 0.01 eV. The first transition at that point whose mean Kane energy is 1 eV or more lies 1.61 eV higher.", "Direct absorption that is under 1 per μm, but can still matter in a thick piece, begins at the least direct gap of 3.30 eV.", "Some polarisation reaches 1 per μm at 3.67 eV, and at 4.17 eV all of them do, a spread of 0.50 eV. The first polarisation lies at 18° from c and the last at 26° from c, 40° apart. In between, the strongest absorption falls back to 1.7 per μm, at 4.13 eV.", "Up to 10 eV, the mean ε₂, smoothed by 0.1 eV, has peaks of 1.1 at 3.8 eV, 4.1 at 5.0 eV and 6.6 at 6.5 eV."]}, "run_times": {"this_property": ["HSE06 single point with band energies (65 atoms, 18 k-points, bands at 6 k-points): 50 s on 32 vCPUs (Intel Xeon).", "r²SCAN+rVV10 single point with independent-particle optics (65 atoms, 36 k-points, 252 bands, k·p interpolation between the k-points): 41 s on 16 vCPUs (AMD EPYC).", "r²SCAN+rVV10 single point with independent-particle optics (65 atoms, 36 k-points, 1 k-point for the optics, 89 empty bands): 39 s on 16 vCPUs (AMD EPYC).", "Together these used 48 vCPU-minutes."]}}